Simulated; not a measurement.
{"material": "amorphous Ge₃₉Sb₁₉S₃₅.₃Se₆.₇", "family": "chalcogenide glasses", "design": {"Ge": 39, "As": 0, "Sb": 19, "Si": 0, "Ga": 0, "chalcogens": {"S": 84, "Se": 16}}, "nominal_atomic_percent": {"Ge": 39, "Sb": 19, "S": 35.28, "Se": 6.72}, "method": "A learned potential (a NEP fitted to r²SCAN-D3) cooled 16 melts of about 400 atoms from 1400 K at 0.5 K/ps in LAMMPS. The melts were cooled under 0.1 GPa, which was then released. The densities and neighbours are the potential's, at 300 K, over the 16 that stayed amorphous. The mean coordination counts an atom's neighbours, which lie within 1.18 times the sum of the covalent radii. The neighbours are counted in the same way. The rest are means over small cells, which the potential quenched faster. r²SCAN-D3 in the DFT code relaxed the atoms without spin, in a cell whose volume the potential had set, and HSE06 was run on the result. A gap lies between a cell's highest filled and lowest empty levels at Γ. The gap without tail states leaves about four orbitals per hundred atoms out of each band. The formation energy is from the elements' crystals, with no correction. The quench is many orders of magnitude faster than any real melt's, and the glass has no hydrogen or pores, so a deposited film may be denser or lighter. This composition may crystallise or unmix when it is really melted. In tests r²SCAN-D3 lowered the potential's resting cells by 20 to 75 meV/atom, so the potential's structures are approximate.", "check_against_measurements": {"summary": "This method's density was compared with 44 bulk chalcogenide glasses. It was 5% low on average and 12% low at worst, and a change between any two was off by 4.4% (root mean square). Between like glasses of one series it did no better than keeping the volume of an atom constant. The error follows the composition, for a reason that is unchecked. Ge–As–Se glasses with at most 25% Ge and at least 60% Se were 6 to 10% too light and GeS₂ 12%, while selenides with 33 to 40% Ge were within 2%, glasses with Ga within about 3%, and tellurides 0 to 5% too light. The number density is the same quantity over the known mean mass, so it has the same errors. No deposited film was compared, and nor was any gap, formation energy or coordination number.", "properties": {"density": {"bar": "met", "least_change_taken_as_resolved": "13%"}, "number density": {"bar": "met", "least_change_taken_as_resolved": "13%"}}}, "density_g_per_cm3": {"mean": 4.241, "standard_error": 0.008}, "atoms_per_nm3": {"mean": 37.509, "standard_error": 0.067}, "mean_coordination": {"mean": 3.017, "standard_error": 0.006}, "formation_energy_ev_per_atom": {"mean": -0.093, "standard_error": 0.005}, "r2scan_gap_ev": {"mean": 0.536, "standard_error": 0.052}, "r2scan_gap_without_tail_states_ev": {"mean": 1.26, "standard_error": 0.044}, "hse06_gap_ev": {"mean": 0.777, "standard_error": 0.072}, "hse06_gap_without_tail_states_ev": {"mean": 1.599, "standard_error": 0.049}, "each_glass_density_g_per_cm3": [4.258, 4.225, 4.273, 4.258, 4.218, 4.261, 4.288, 4.226, 4.221, 4.213, 4.24, 4.242, 4.192, 4.196, 4.299, 4.237], "neighbours": {"Ge": {"Ge": {"number": 1.093, "distance_angstrom": 2.528}, "Sb": {"number": 0.599, "distance_angstrom": 2.739}, "S": {"number": 1.722, "distance_angstrom": 2.319}, "Se": {"number": 0.325, "distance_angstrom": 2.458}}, "Sb": {"Ge": {"number": 1.229, "distance_angstrom": 2.739}, "Sb": {"number": 1.337, "distance_angstrom": 2.949}, "S": {"number": 0.579, "distance_angstrom": 2.53}, "Se": {"number": 0.138, "distance_angstrom": 2.715}}, "S": {"Ge": {"number": 1.905, "distance_angstrom": 2.319}, "Sb": {"number": 0.312, "distance_angstrom": 2.53}}, "Se": {"Ge": {"number": 1.886, "distance_angstrom": 2.458}, "Sb": {"number": 0.391, "distance_angstrom": 2.715}}}, "small_cells": {"asked": 6, "relaxed": 6, "with_hse06": 6, "whose_relaxation_ended_early": 0, "with_crystalline_order": 0}, "run_times": ["a learned potential's quench at 0.5 K/ps in LAMMPS, 4 melts to a run, 4 runs (400 atoms): 7,958 to 8,165 s each on 4 vCPUs (AMD EPYC).", "a learned potential's quench of 6 small cells in LAMMPS (82 atoms): 284 s on 4 vCPUs (AMD EPYC).", "r²SCAN-D3 relaxation, 6 runs (78 to 83 atoms): 73 to 375 s each on 16 vCPUs (Intel Xeon).", "r²SCAN-D3 single point, 6 runs (78 to 83 atoms): 11 to 33 s each on 16 vCPUs (Intel Xeon).", "HSE06 single point, 6 runs (78 to 83 atoms): 31 to 81 s each on 16 vCPUs (Intel Xeon)."]}